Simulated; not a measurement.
{"material": "P4/mbm Mo₃B₂(100) on I4₁/amd Sn(100)", "family": "joints between two conductors", "design": {"substrate": "Sn", "film": "Mo3B2", "fit": 1}, "method": "One abrupt interface between two stoichiometric slabs in vacuum, at 0 K, with the film strained to the substrate. Each crystal was relaxed beforehand in r²SCAN+rVV10 in VASP. The learned potential PET-MAD ranked its faces and endings, and with D3 chose the arrangement, and but for a ferromagnet set the film's thinning and inner displacements and each slab's far face, which DFT holds as they are. r²SCAN+rVV10 in our DFT code (PAW, 480 eV, dipole correction) relaxed up to 6 Å on each side of the interface, and the same atoms of each slab alone, for up to three pairs of endings. The values are those of the pair with the highest work of separation less what its two cuts cost in the potential.", "check_against_measurements": {"summary": "The works were compared with published values for 30 pairs. The 6 pairs of solid elements, whose values rest on estimated surface energies, were 0.27 J/m² off (root mean square), but the 24 of a metal on a carbide, nitride or boride, mostly measured as liquid drops and then raised by 28% (the median by which the solid metals' calculated surface energies exceed their liquids' measured surface tensions), were 1.3 J/m² too high on average, and their differences hardly beat predicting none (1.15 against 1.26 J/m²). The work functions of 41 faces, nearly all of elements, were 0.31 eV off, and 0.11 eV too low on average. Works between other compounds, and the distance, are unchecked. About a fifth of the library was added after this comparison: most of its magnets, ordered alloys and semimetals, every crystal of over 24 atoms, and those with Pr, Nd or a noble gas.", "properties": {"work of separation": {"bar": "missed, with an error in a change of 1.18 J/m², against a bar of 0.45 and 1.44 for predicting no change", "least_change_taken_as_resolved": "1.45 J/m²"}, "contact potential": {"bar": "missed, with an error in a change of 0.41 eV, against a bar of 0.30 and 0.82 for predicting no change", "least_change_taken_as_resolved": "0.45 eV"}}}, "known_limit": "Where a line on other endings gives only their values, their warnings weren't printed. Such an ending may have a field, charge in its bands, next to no gap or rearranged atoms, as about half of those in a test of junctions did.", "warnings": ["Nothing tests whether the two crystals would react, or whether this interface could be grown. Other faces, endings or oxygen contents can give very different values."], "caution": "Some of these results are doubtful; see the notes after them.", "substrate": {"formula": "Sn", "space_group": "I4_1/amd", "lattice_lengths_A": [5.836, 5.836, 3.185], "face": "(100)", "cells_in_the_ending": 1, "outer_planes_before_relaxing": "Sn₂, Sn₂ at 2.9 Å", "bare_work_function_eV": 4.1}, "film": {"formula": "Mo3B2", "space_group": "P4/mbm", "lattice_lengths_A": [6.01, 6.01, 3.142], "face": "(100)", "cells_in_the_ending": 1, "outer_planes_before_relaxing": "Mo, B at 0.7 Å, Mo at 1.0 Å, Mo at 2.0 Å", "bare_work_function_eV": 3.77}, "fit": "1 cell of Mo₃B₂(100) on 1 of Sn(100), with [001] along [001], in 18.6 Å² and 28 atoms; the film is strained by +1.4% and −2.9% in the plane and +0.6% along its normal", "values": {"work_of_separation_J_per_m2": 3.28, "shortest_distance_across_A": 2.65, "contact_potential_eV": -0.33}, "standard_errors": {"work_of_separation_J_per_m2": 0.18, "contact_potential_eV": 0.4, "shortest_distance_across_A": 0.13}, "definitions": {"work_of_separation_J_per_m2": "The energy to part the interface into two relaxed slabs, with the film still strained.", "shortest_distance_across_A": "The shortest distance between an atom of the substrate and one of the film.", "contact_potential_eV": "The film's work function less the substrate's, on the bare faces that join.", "standard_errors": "Rough allowances for tied endings, a field in a slab or charge in r²SCAN's bands. They aren't statistical, and leave out the method's own error."}, "search": ["the learned potential PET-MAD, with D3's dispersion, relaxed 30 placings of 3 pairs of endings, and has a work of separation of 3.35 J/m² for this one", "Sn ends, before relaxing and in one cell of its face, in Sn₂, Sn₂ at 2.9 Å", "Mo₃B₂ ends, before relaxing and in one cell of its face, in Mo, B at 0.7 Å, Mo at 1.0 Å, Mo at 2.0 Å"], "other_endings": ["in the same DFT with Mo₃B₂ ending in Mo, B at 0.4 Å, Mo at 1.0 Å, B at 1.7 Å, which ranks 0.09 J/m² behind: contact potential +0.48 eV and work of separation 2.92 J/m²", "in the same DFT with Mo₃B₂ ending in B, Mo at 0.4 Å, Mo at 1.3 Å, B at 1.7 Å, which ranks 0.57 J/m² behind: contact potential +0.64 eV and work of separation 2.70 J/m²", "another pair of endings ties with the first, in this ranking or in the potential's alone, so its values could have come first"], "bonding": "shortest distance across 2.65 Å (B–Sn, the film's atom first); contacts within 1.17 times their covalent radii and 0.7 Å of both atoms' shortest: Mo–Sn 32.3 per nm² at 2.78–3.15 Å", "structure": {"cell_A": [[3.185, 0.0, 0.0], [0.0, 5.836, 0.0], [0.0, 0.0, 35.84]], "symbols": "Sn Sn Sn Sn Sn Sn Sn Sn B Mo Mo B Mo B Mo Mo B Mo B Mo Mo B Mo B Mo Mo B Mo", "substrate_atoms": 8, "positions_from_the_learned_potential_A": [[2.75, 2.92, 7.1], [2.75, 0.0, 7.14], [0.95, 5.84, 9.86], [1.42, 2.92, 9.84], [2.68, 2.9, 12.67], [0.31, 5.82, 12.87], [2.5, 0.35, 16.37], [2.46, 3.06, 15.56], [0.89, 1.85, 28.74], [2.48, 0.31, 28.45], [2.49, 3.21, 27.73], [0.89, 4.84, 27.31], [0.89, 1.25, 26.59], [0.89, 3.5, 26.01], [2.49, 5.17, 25.54], [2.49, 2.29, 24.62], [0.89, 0.61, 24.28], [0.89, 4.18, 23.6], [0.9, 1.93, 22.93], [2.49, 0.27, 22.56], [2.49, 3.18, 21.62], [0.89, 4.84, 21.27], [0.9, 1.27, 20.61], [0.89, 3.51, 19.87], [2.49, 5.17, 19.57], [2.49, 2.29, 18.67], [0.89, 0.58, 18.38], [0.9, 4.24, 17.55]], "relaxed_positions_A": [[2.75, 2.92, 7.1], [2.75, 0.0, 7.14], [0.95, 5.84, 9.86], [1.42, 2.92, 9.84], [2.64, 3.0, 12.65], [0.0, 5.91, 12.93], [2.55, 0.28, 16.16], [2.46, 3.02, 15.53], [0.91, 1.8, 28.69], [2.5, 0.27, 28.4], [2.5, 3.16, 27.68], [0.91, 4.8, 27.26], [0.9, 1.2, 26.54], [0.91, 3.46, 25.97], [2.5, 5.13, 25.49], [2.5, 2.25, 24.58], [0.91, 0.56, 24.23], [0.91, 4.14, 23.55], [0.91, 1.89, 22.88], [2.5, 0.22, 22.51], [2.5, 3.12, 21.58], [0.91, 4.79, 21.24], [0.91, 1.22, 20.54], [0.91, 3.47, 19.81], [2.5, 5.14, 19.53], [2.5, 2.24, 18.59], [0.91, 0.52, 18.31], [0.91, 4.24, 17.51]], "largest_force_eV_per_A": 0.034}, "notes_on_the_results": {"warnings": ["The interface has rearranged, moving an atom of Sn in Sn by 1.8 Å. The work includes that, and another search could end elsewhere."]}, "run_times": ["structure search with the learned potential PET-MAD and D3 (28 atoms): 107 s on 16 vCPUs (AMD EPYC).", "r²SCAN+rVV10 relaxation of a slab in our DFT code, 7 runs (8 to 28 atoms): 25 to 51 s each on 16 vCPUs (AMD EPYC).", "r²SCAN+rVV10 single point of a slab in our DFT code, 7 runs (8 to 28 atoms): 7 to 51 s each on 16 vCPUs (AMD EPYC, Intel Xeon)."]}